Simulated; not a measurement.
{"formula": "Tl2SrTa2O7", "space_group": "C2/m", "property": "band gap", "method": {"name": "HSE06, without phonons or spin–orbit coupling, but for the values that name the coupling", "program": "dft", "known_error": "In our tests on 25 oxides of early transition metals to which it gave 2 to 4 eV, HSE06 missed the measured gap, mostly an edge of absorption, by 0.4 eV on average, and was usually too wide."}, "notes": ["The change that spin–orbit coupling makes to the gap is from HSE06 made self-consistent with it.", "Coordinates of k are in the reciprocal axes of the conventional cell."], "caution": "The crystal's structure or ground state is in some doubt; see the notes after the results.", "structure": {"cell": {"a": 5.61, "b": 5.592, "c": 11.564, "beta": 100.91}, "sites": [["Tl", "4i", 0.1891, 0, 0.3961], ["Sr", "2a", 0, 0, 0], ["Ta", "4i", 0.4232, 0, 0.8158], ["O", "2b", 0, 0.5, 0], ["O", "4i", 0.3719, 0, 0.6515], ["O", "8j", 0.1858, 0.2509, 0.8339]], "relaxed_in": "r²SCAN+rVV10", "starting_structure": "a calculated one from the Alexandria database"}, "values": {"band_gap_eV": 2.81, "gap_type": "indirect", "valence_top_at": "zone-boundary point k = (0.5, 0.5, −0.5)", "conduction_bottom_at": "Γ", "least_direct_gap_eV": 3.71, "least_direct_gap_at": "zone-boundary point k = (0, 0, 0.5)", "band_gap_with_spin_orbit_eV": 2.79, "least_direct_gap_with_spin_orbit_eV": 3.68}, "ground_state": {"method": "r²SCAN+rVV10", "program": "dft", "energy_above_hull_meV_per_atom": 0, "band_gap_eV": 2.11, "band_gap_with_spin_orbit_eV": 2.09, "magnetic_order": "none"}, "notes_on_the_results": {"notes": ["The remaining notes are on the crystal's structure and ground state.", "The crystal's strongest bonds, judged by their lengths, formed layers before its relaxation, and now form a three-dimensional network."]}, "run_times": {"this_property": ["HSE06 single point with band energies, 2 runs (12 atoms): 13 s (30 k-points, bands at 1 k-point) and 22 s (64 k-points, bands at 3 k-points) on 16 vCPUs (Intel Xeon).", "HSE06+SOC single point with band energies (12 atoms, 30 k-points, bands at 1 k-point): 95 s on 16 vCPUs (Intel Xeon).", "Together these used 35 vCPU-minutes."]}}